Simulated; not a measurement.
{"formula": "Ta4NiP", "space_group": "P4/mcc", "property": "surface energy and work function", "of": {"face": "(0 0 1)", "terminations": ["NiP, with 4 Ta at 1.23 Å beneath it as cut", "4 Ta, with NiP at 1.23 Å beneath it as cut"]}, "method": {"name": "r²SCAN on a slab", "program": "dft", "known_error": "In our r²SCAN tests, work functions were 0.2 eV too low on average and up to 0.7 (37 faces of 16 crystals), and five elements' mean surface energies within 21% of measurement; compounds' are untested."}, "notes": ["The slab has no spin, so any moment that Ni would take up at the face is left out.", "The surface stress is rough: in our test on one face of a metal, it went from 0.8 to 1.9 N/m with the mesh and the thickness.", "The slab's two sides differ, so its energy and stress are their means, and any pair of numbers is in the order of the terminations.", "The slab is bare and stoichiometric. A learned potential (PET-OMat) chose its cut and starting positions, from which r²SCAN relaxed it, with its middle held. A reconstruction may have been missed, and no other thickness was tried.", "The values leave out spin–orbit coupling.", "The remaining notes are on the crystal's structure and ground state.", "A real form can lie above another if it is made at high pressure or temperature. DFT can also misrank two forms, as r²SCAN puts rutile above anatase, and hcp Co above bcc."], "caution": "The crystal's structure or ground state is in some doubt; see the notes after the results.", "structure": {"cell": {"a": 6.13, "c": 4.923}, "sites": [["Ta", "8m", 0.1612, 0.3365, 0], ["Ni", "2a", 0, 0, 0.25], ["P", "2c", 0.5, 0.5, 0.25]], "relaxed_in": "r²SCAN", "starting_structure": "a calculated one from the Materials Project", "slab": {"atoms": 36, "thickness_A": 14.8, "surface_cell": {"a": 6.13, "b": 6.13, "gamma": 90.0}}}, "values": {"mean_surface_energy_J_per_m2": 2.7, "work_function_eV": [4.42, 4.42], "mean_tensile_surface_stress_averaged_over_directions_N_per_m": 2.6, "outer_atoms_move_out_from_slab_middle_A": [{"Ni": -0.07, "P": -0.12}, {"Ta": -0.13}]}, "ground_state": {"method": "r²SCAN", "program": "dft", "energy_above_hull_meV_per_atom": 129, "magnetic_order": "none"}, "notes_on_the_results": {"notes": ["The cut breaks 31.9 Ta–Ta (2.89 to 3.17 Å), 10.6 Ta–Ni (2.60 Å), 10.6 Ta–P (2.61 Å), 2.7 Ni–Ni (2.46 Å) and 2.7 P–P (2.46 Å) bonds per nm², for the two new faces together.", "Another cut of this face gives 2.66 J/m².", "The remaining notes are on the crystal's structure and ground state.", "The crystal lies 129 meV per atom above another structure of this formula, one from our own calculations in space group P4/nbm."]}, "run_times": {"this_property": ["The learned potential PET-OMat, first guess at the structure, which DFT may not use (12 atoms): 9 s on 4 vCPUs (Intel Xeon).", "The learned potential PET-OMat, screening and relaxations of candidate slabs, 3 runs (at most 112 atoms): from 34 s (1 face) to 3.8 min (13 faces) on 16 vCPUs (AMD EPYC), summing to 5.3 min.", "r²SCAN relaxation in a fixed cell, 5 runs (cell with vacuum): from 34 s (24 atoms, 48 k-points, 6 steps) to 2.5 min (72 atoms, 25 k-points, 7 steps) on 16 vCPUs (AMD EPYC), summing to 5.5 min.", "r²SCAN single point, 9 runs: from 9 s (12 atoms, 1,134 k-points) to 1.8 min (72 atoms, 49 k-points, cell with vacuum) on 16 vCPUs (AMD EPYC), summing to 6.2 min.", "Together these used 4.5 vCPU-hours.", "These runs were for 5 cuts of its faces together."]}}